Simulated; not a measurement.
{"formula": "Ca5PdAu4", "space_group": "P4/mmm", "property": "Bader charges", "method": {"name": "r²SCAN, with Bader's analysis of the density", "program": "our DFT code", "known_error": "In our tests on over 100 crystals, our DFT code's and VASP's mean charges of an element differed by 0.01 e in the median, and by about 0.3 e at most, in perchlorates, where our DFT code's match a calculation with all the electrons."}, "notes": ["A Bader charge is not an oxidation state: in a salt it's usually smaller, and in an alloy it also counts how the atoms share the space.", "Our own script averages the atoms' charges, and gives any maximum of the density on a bond between two like atoms of a non-metal or metalloid to those atoms.", "Electrons between the atoms, as in an electride, count as an atom's unless the density has a maximum there.", "The values leave out spin–orbit coupling."], "structure": {"cell": {"a": 3.601, "c": 17.795}, "sites": [["Ca", "1a", 0, 0, 0], ["Ca", "2g", 0, 0, 0.2025], ["Ca", "2g", 0, 0, 0.4044], ["Pd", "1d", 0.5, 0.5, 0.5], ["Au", "2h", 0.5, 0.5, 0.1008], ["Au", "2h", 0.5, 0.5, 0.3047]], "relaxed_in": "r²SCAN", "starting_structure": "a calculated one from the Alexandria database"}, "values": {"mean_charges_e": {"Ca": 1.38, "Pd": -1.37, "Au": -1.38}, "mean_basin_volumes_Å3": {"Ca": 13.7, "Pd": 30.5, "Au": 32.9}}, "ground_state": {"method": "r²SCAN", "program": "our DFT code", "energy_above_hull_meV_per_atom": 38, "magnetic_order": "none"}, "run_times": {"this_property": ["Our DFT code, r²SCAN single point with Bader charges (10 atoms, 392 k-points): 30 s on 4 vCPUs (AMD EPYC)."]}}